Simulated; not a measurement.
{"material": "TaNi₂ on ZnO(000-1)", "family": "contacts to zinc oxide and gallium oxide", "design": {"semiconductor": "ZnO", "face": "(000-1)", "contact": "TaNi2"}, "name": "TaNi₂ on ZnO(000-1)", "semiconductor": "ZnO", "semiconductor_face": "(000-1)", "contact": "TaNi2", "contact_structure": "relaxed from COD 1522278", "contact_space_group": "I4/mmm", "spin": "none, so any magnetic order is left out", "terminating_element": null, "segregated_element": null, "method": "Periodic cells of alternating semiconductor and contact, each with two interfaces and its own orientation of the contact, which takes the strain. The learned potential PET-MAD chose each cell's endings and arrangement. Our DFT code then relaxed all but the semiconductor's middle in r²SCAN (PAW, 480 eV). A barrier joins r²SCAN's Fermi level to the bulk's HSE06 band edges through the electrostatic potential in that middle, with spin–orbit coupling in the valence edge. It is the named face's, and the interface energy is the mean of that face's and the opposite one's. The interface energy is against the bulk semiconductor and the strained contact, whose strain energy is the learned potential's, at the chemical potentials given, which are in the middle of any range that is left free, and against the pure element for any added atoms. That with no reservoir has each cell at the potentials that favour it least, of those that the two crystals allow. A relaxation has settled once its forces are under 0.12 eV/Å and the next step promises under 0.03 eV, or once they are under 0.35 eV/Å and two steps have gained under 0.03 eV.", "check_against_measurements": {"summary": "This method failed its comparison with measurements on such contacts. Against published electron barriers of 28 contacts on ZnO and β-Ga₂O₃, it was 0.57 eV off (root mean square), and 0.28 eV too low on average. The difference between two contacts was 0.75 eV off, which is worse than the 0.25 eV of predicting none, as it makes barriers vary with the metal far more than measured ones do. Compounds and interface energies are unchecked. That comparison came before the search was made to favour stoichiometric faces, and a rerun of most of its cases was still worse than predicting none. The calculated gaps of ZnO and β-Ga₂O₃ are only 2.50 and 4.19 eV, against a measured 3.35 (as quoted in Allen's thesis, University of Canterbury, 2008) and 4.88 (as quoted by Mock et al., Physical Review B 96, 245205, 2017), so hole barriers are probably too low. So these values are this method's, and aren't known to be a real contact's.", "properties": {}}, "notes": ["on this polar face the barrier is rough, as the potential's slope in the semiconductor's middle is followed in a straight line to the face", "every interface is clean and at 0 K; the search lets the outer 3 to 4 Å of each crystal mix, which for a reactive metal can take up most or all of the contact, as that may be only 11 Å thick", "the search is short and can miss the lowest arrangement, and the barriers have no image lowering or band bending", "the k-mesh is shifted to leave out the zone's centre, so states at a band's very edge aren't sampled; a negative barrier means that the Fermi level lies in the band, and its size is rough", "VASP supplied the band edges' small steps from the k-mesh to the true extrema, and the spin–orbit shift", "in choosing the cells, any more or less O than a stoichiometric face has was priced at whichever end of the semiconductor's range of chemical potentials favours it least", "the search could add or remove outer atoms, so the element that meets the contact needn't be the one that usually ends this face"], "caution": "Some of these results are doubtful; see the notes after them.", "electron_barrier_eV": 0.3, "hole_barrier_eV": 2.2, "hse06_band_gap_eV": 2.5, "interface_energy_J_per_m2": -0.69, "interface_energy_with_no_reservoir_J_per_m2": 1.23, "values_are": "means over the cells", "cells_without_a_result": 0, "barrier_standard_error_eV": 0.52, "barrier_standard_error_is": "from these cells' scatter", "chemical_potentials_against_the_elements_eV": {"Zn": -1.64, "O": -1.64, "Ta": -0.48, "Ni": -0.24}, "cells": [{"contact_face": "(101)", "contact_strains_percent": [1.6, -5.6], "area_angstrom2": 63.6, "formula": "Ni41O64Ta26Zn56", "electron_barrier_eV": 0.82, "hole_barrier_eV": 1.68, "interface_energy_J_per_m2": -0.58, "rough_electron_barrier_at_the_opposite_face_eV": -1.23, "depth_of_the_deepest_atom_whose_bonding_differs_from_the_bulks_angstrom": 5.1, "k_mesh": [4, 4, 1], "largest_force_eV_per_angstrom": 0.069, "relaxation_settled": true, "thickest_mixed_layer_angstrom": 0.5, "contact_atoms": 67, "contact_atoms_over_3.6_angstrom_from_the_semiconductors": 37, "structure_from_the_learned_potential": {"lattice_angstrom": [[6.478, 5.61, 0.0], [-8.097, 2.805, 0.0], [2.229, 1.724, 36.524]], "species": ["Ta", "Ta", "Ta", "Ta", "Ta", "Ni", "Ni", "Ni", "Ni", "Ni", "Ni", "Ni", "Ni", "Ni", "Ni", "Ta", "Ta", "Ta", "Ta", "O", "O", "Ta", "O", "O", "O", "Ta", "O", "O", "O", "O", "Zn", "Zn", "Zn", "O", "O", "O", "O", "Zn", "O", "Zn", "O", "Zn", "Zn", "Zn", "Zn", "Zn", "Zn", "Zn", "Zn", "Zn", "O", "O", "O", "O", "O", "O", "O", "Zn", "Zn", "Zn", "Zn", "Zn", "Zn", "Zn", "O", "O", "O", "O", "O", "O", "O", "Zn", "Zn", "Zn", "Zn", "Zn", "Zn", "Zn", "O", "O", "O", "O", "O", "O", "O", "Zn", "Zn", "Zn", "Zn", "Zn", "Zn", "Zn", "O", "O", "O", "O", "O", "O", "O", "Zn", "Zn", "Zn", "Zn", "Zn", "Zn", "Zn", "O", "O", "O", "O", "O", "O", "O", "Zn", "Zn", "Zn", "Zn", "Zn", "Zn", "Zn", "O", "O", "O", "O", "O", "O", "O", "Zn", "Zn", "Zn", "Zn", "Zn", "Zn", "O", "O", "O", "O", "O", "O", "Zn", "Ni", "O", "Ta", "Ta", "Ta", "Ta", "Ta", "Ni", "Ni", "Ni", "Ni", "Ni", "Ni", "Ni", "Ni", "Ni", "Ni", "Ta", "Ta", "Ta", "Ta", "Ta", "Ni", "Ni", "Ni", "Ni", "Ni", "Ni", "Ni", "Ni", "Ni", "Ni", "Ta", "Ta", "Ta", "Ta", "Ta", "Ni", "Ni", "Ni", "Ni", "Ni", "Ni", "Ni", "Ni", "Ni", "Ni"], "cartesian_positions_angstrom": [[-0.021, 1.367, -14.932], [4.158, 3.118, -14.896], [2.187, 5.303, -14.822], [-1.981, 3.703, -14.715], [1.93, -0.871, -14.762], [-2.43, 1.344, -14.096], [3.746, 0.752, -13.932], [1.976, 2.933, -13.786], [-0.377, -0.934, -13.792], [-0.271, 5.37, -13.539], [-0.311, 2.959, -13.039], [1.17, 0.826, -12.916], [5.436, 2.578, -12.846], [3.75, 4.659, -12.851], [-4.531, 1.048, -12.83], [-1.327, 0.95, -11.946], [3.194, 1.758, -11.781], [1.403, 4.385, -11.658], [1.131, -1.368, -11.539], [2.109, 0.321, -11.098], [-5.274, 0.587, -10.955], [-1.649, 3.971, -11.009], [-0.415, -0.247, -10.679], [2.665, 3.237, -10.55], [-2.202, 2.15, -10.704], [4.7, 3.843, -10.472], [6.614, 3.107, -10.084], [4.6, 1.672, -10.161], [0.081, 3.829, -10.15], [3.942, 5.067, -9.218], [-3.307, 3.788, -8.176], [-1.546, 6.503, -7.989], [3.194, 3.994, -7.708], [-3.256, 5.642, -7.488], [-4.854, 2.752, -7.572], [-1.669, 2.778, -7.644], [-1.667, 8.415, -7.544], [0.015, 3.719, -8.165], [1.641, 2.815, -7.526], [-6.492, 3.73, -7.885], [0.092, 5.585, -7.492], [-1.866, 0.812, -7.914], [1.867, 6.402, -7.626], [-4.845, 2.818, -5.49], [-3.23, 5.606, -5.481], [-1.634, 2.807, -5.594], [0.002, 5.585, -5.466], [-0.02, 0.001, -5.497], [1.608, 2.823, -5.477], [3.263, 5.634, -5.64], [-6.479, 3.74, -4.956], [3.24, 3.771, -4.934], [-3.23, 3.736, -4.936], [-1.607, 6.551, -4.93], [-1.628, 0.951, -4.933], [-0.029, 3.716, -4.933], [1.635, 6.549, -4.932], [-6.478, 3.74, -2.929], [3.239, 3.74, -2.929], [-3.239, 3.74, -2.929], [-1.619, 6.545, -2.929], [-1.619, 0.935, -2.929], [0.0, 3.74, -2.929], [1.619, 6.545, -2.929], [-4.858, 2.805, -2.296], [-3.239, 5.61, -2.296], [-1.619, 2.805, -2.296], [0.0, 5.61, -2.296], [0.0, 0.0, -2.296], [1.619, 2.805, -2.296], [3.239, 5.61, -2.296], [-4.858, 2.805, -0.316], [-3.239, 5.61, -0.316], [-1.619, 2.805, -0.316], [0.0, 5.61, -0.316], [0.0, 0.0, -0.316], [1.619, 2.805, -0.316], [3.239, 5.61, -0.316], [-6.478, 3.74, 0.316], [3.239, 3.74, 0.316], [-3.239, 3.74, 0.316], [-1.619, 6.545, 0.316], [-1.619, 0.935, 0.316], [0.0, 3.74, 0.316], [1.619, 6.545, 0.316], [-6.478, 3.74, 2.296], [3.239, 3.74, 2.296], [-3.239, 3.74, 2.296], [-1.619, 6.545, 2.296], [-1.619, 0.935, 2.296], [0.0, 3.74, 2.296], [1.619, 6.545, 2.296], [-4.858, 2.805, 2.929], [-3.239, 5.61, 2.929], [-1.619, 2.805, 2.929], [0.0, 5.61, 2.929], [0.0, 0.0, 2.929], [1.619, 2.805, 2.929], [3.239, 5.61, 2.929], [-4.864, 2.814, 4.906], [-3.229, 5.596, 4.903], [-1.644, 2.778, 4.914], [-0.004, 5.59, 4.9], [-0.016, 0.009, 4.931], [1.617, 2.79, 4.907], [3.277, 5.635, 4.888], [-6.473, 3.734, 5.539], [3.243, 3.759, 5.487], [-3.245, 3.738, 5.573], [-1.614, 6.533, 5.51], [-1.627, 0.94, 5.626], [-0.016, 3.718, 5.52], [1.628, 6.535, 5.497], [1.67, 6.501, 7.431], [3.25, 3.83, 7.422], [-0.045, 3.655, 7.476], [-1.59, 6.584, 7.486], [-3.262, 3.769, 7.547], [-6.529, 3.689, 7.534], [-1.576, 0.909, 7.664], [1.654, 2.81, 8.015], [0.032, 5.551, 8.046], [-1.605, 8.376, 8.14], [-3.258, 5.667, 8.103], [-4.856, 2.75, 8.126], [-1.666, 2.823, 8.254], [3.223, 5.638, 8.305], [2.026, 3.002, 9.879], [0.118, 5.586, 9.945], [-3.386, 6.148, 9.979], [-4.994, 2.314, 9.98], [-1.681, 3.092, 10.176], [2.859, 5.43, 10.304], [-1.698, 5.104, 10.521], [0.239, 3.33, 10.707], [-6.04, 4.0, 10.702], [-3.602, 3.307, 11.015], [-2.238, 7.476, 11.234], [-2.084, 1.279, 11.278], [-6.944, 2.575, 11.643], [1.109, 6.267, 11.977], [-3.582, 5.568, 12.088], [-1.533, 5.767, 12.393], [-5.167, 4.556, 12.408], [0.808, 3.812, 12.464], [-3.422, 2.198, 12.568], [5.077, 5.711, 12.708], [2.745, 5.405, 13.632], [-1.451, 3.632, 13.66], [0.429, 1.542, 13.649], [-5.782, 2.332, 13.684], [-3.587, 6.268, 13.852], [0.264, 5.493, 14.402], [-1.587, 7.611, 14.593], [-3.861, 3.756, 14.585], [2.222, 3.154, 14.621], [-1.959, 1.479, 14.718], [2.129, 7.022, 15.56], [-2.027, 5.338, 15.599], [-0.085, 3.112, 15.652], [-6.253, 3.689, 15.673], [4.101, 4.8, 15.76], [-2.485, 3.041, 16.613], [-0.186, 6.891, 16.604], [-4.407, 5.245, 16.642], [-0.501, 0.745, 16.671], [1.681, 4.746, 16.588], [-0.642, 4.601, 17.661], [-4.82, 2.868, 17.616], [-2.539, 6.806, 17.694], [1.296, 2.405, 17.702], [3.523, 6.36, 17.636], [1.205, 6.194, 18.687], [-3.02, 4.503, 18.635], [-7.195, 2.802, 18.657], [3.117, 3.977, 18.673], [-1.074, 2.269, 18.66], [-3.453, 2.176, 19.689], [-1.121, 6.08, 19.708], [-5.332, 4.356, 19.638], [4.923, 5.571, 19.639], [0.711, 3.914, 19.734], [-1.668, 3.802, 20.612], [-5.766, 2.081, 20.744], [-3.519, 6.002, 20.62], [0.378, 1.485, 20.629], [2.578, 5.494, 20.82]]}, "structure_relaxed_in_r2scan": {"lattice_angstrom": [[6.478, 5.61, 0.0], [-8.097, 2.805, 0.0], [2.232, 1.712, 36.468]], "species": ["Ta", "Ta", "Ta", "Ta", "Ta", "Ni", "Ni", "Ni", "Ni", "Ni", "Ni", "Ni", "Ni", "Ni", "Ni", "Ta", "Ta", "Ta", "Ta", "O", "O", "Ta", "O", "O", "O", "Ta", "O", "O", "O", "O", "Zn", "Zn", "Zn", "O", "O", "O", "O", "Zn", "O", "Zn", "O", "Zn", "Zn", "Zn", "Zn", "Zn", "Zn", "Zn", "Zn", "Zn", "O", "O", "O", "O", "O", "O", "O", "Zn", "Zn", "Zn", "Zn", "Zn", "Zn", "Zn", "O", "O", "O", "O", "O", "O", "O", "Zn", "Zn", "Zn", "Zn", "Zn", "Zn", "Zn", "O", "O", "O", "O", "O", "O", "O", "Zn", "Zn", "Zn", "Zn", "Zn", "Zn", "Zn", "O", "O", "O", "O", "O", "O", "O", "Zn", "Zn", "Zn", "Zn", "Zn", "Zn", "Zn", "O", "O", "O", "O", "O", "O", "O", "Zn", "Zn", "Zn", "Zn", "Zn", "Zn", "Zn", "O", "O", "O", "O", "O", "O", "O", "Zn", "Zn", "Zn", "Zn", "Zn", "Zn", "O", "O", "O", "O", "O", "O", "Zn", "Ni", "O", "Ta", "Ta", "Ta", "Ta", "Ta", "Ni", "Ni", "Ni", "Ni", "Ni", "Ni", "Ni", "Ni", "Ni", "Ni", "Ta", "Ta", "Ta", "Ta", "Ta", "Ni", "Ni", "Ni", "Ni", "Ni", "Ni", "Ni", "Ni", "Ni", "Ni", "Ta", "Ta", "Ta", "Ta", "Ta", "Ni", "Ni", "Ni", "Ni", "Ni", "Ni", "Ni", "Ni", "Ni", "Ni"], "cartesian_positions_angstrom": [[-0.017, 1.388, -14.881], [4.153, 3.107, -14.829], [2.188, 5.305, -14.78], [-1.996, 3.686, -14.684], [1.93, -0.859, -14.706], [-2.432, 1.318, -14.046], [3.754, 0.736, -13.884], [1.945, 2.95, -13.708], [-0.394, -0.881, -13.744], [-0.224, 5.395, -13.475], [-0.35, 3.028, -12.954], [1.147, 0.846, -12.846], [5.482, 2.589, -12.783], [3.763, 4.626, -12.815], [-4.565, 1.069, -12.81], [-1.327, 0.921, -11.964], [3.219, 1.709, -11.779], [1.448, 4.411, -11.604], [1.17, -1.365, -11.51], [2.06, 0.36, -10.989], [-5.259, 0.602, -10.852], [-1.598, 3.92, -10.929], [-0.42, -0.264, -10.634], [2.744, 3.232, -10.535], [-1.938, 2.062, -10.45], [4.723, 3.841, -10.481], [6.633, 3.096, -10.054], [4.634, 1.575, -10.14], [0.152, 3.843, -10.087], [3.977, 5.088, -9.193], [-3.307, 3.82, -8.177], [-1.555, 6.538, -8.024], [3.184, 4.074, -7.711], [-3.267, 5.679, -7.486], [-4.817, 2.719, -7.563], [-1.639, 2.814, -7.656], [-1.622, 8.474, -7.635], [0.075, 3.764, -8.126], [1.676, 2.791, -7.52], [-6.411, 3.722, -7.971], [0.04, 5.615, -7.452], [-1.557, 1.051, -8.536], [1.865, 6.356, -7.62], [-4.856, 2.809, -5.493], [-3.24, 5.603, -5.492], [-1.648, 2.766, -5.628], [-0.03, 5.587, -5.45], [-0.056, 0.021, -5.583], [1.598, 2.806, -5.49], [3.209, 5.606, -5.644], [-6.503, 3.723, -4.953], [3.226, 3.742, -4.909], [-3.23, 3.726, -4.936], [-1.634, 6.577, -4.928], [-1.671, 0.92, -4.945], [-0.046, 3.701, -4.932], [1.597, 6.551, -4.897], [-6.478, 3.74, -2.929], [3.239, 3.74, -2.929], [-3.239, 3.74, -2.929], [-1.619, 6.545, -2.929], [-1.619, 0.935, -2.929], [0.0, 3.74, -2.929], [1.619, 6.545, -2.929], [-4.858, 2.805, -2.296], [-3.239, 5.61, -2.296], [-1.619, 2.805, -2.296], [0.0, 5.61, -2.296], [0.0, 0.0, -2.296], [1.619, 2.805, -2.296], [3.239, 5.61, -2.296], [-4.858, 2.805, -0.316], [-3.239, 5.61, -0.316], [-1.619, 2.805, -0.316], [0.0, 5.61, -0.316], [0.0, 0.0, -0.316], [1.619, 2.805, -0.316], [3.239, 5.61, -0.316], [-6.478, 3.74, 0.316], [3.239, 3.74, 0.316], [-3.239, 3.74, 0.316], [-1.619, 6.545, 0.316], [-1.619, 0.935, 0.316], [0.0, 3.74, 0.316], [1.619, 6.545, 0.316], [-6.478, 3.74, 2.296], [3.239, 3.74, 2.296], [-3.239, 3.74, 2.296], [-1.619, 6.545, 2.296], [-1.619, 0.935, 2.296], [0.0, 3.74, 2.296], [1.619, 6.545, 2.296], [-4.858, 2.805, 2.929], [-3.239, 5.61, 2.929], [-1.619, 2.805, 2.929], [0.0, 5.61, 2.929], [0.0, 0.0, 2.929], [1.619, 2.805, 2.929], [3.239, 5.61, 2.929], [-4.865, 2.821, 4.907], [-3.238, 5.602, 4.911], [-1.647, 2.787, 4.919], [-0.007, 5.598, 4.903], [-0.016, 0.016, 4.94], [1.616, 2.798, 4.914], [3.274, 5.637, 4.893], [-6.473, 3.741, 5.53], [3.238, 3.765, 5.489], [-3.25, 3.742, 5.569], [-1.62, 6.537, 5.498], [-1.629, 0.947, 5.604], [-0.019, 3.725, 5.51], [1.626, 6.543, 5.478], [1.666, 6.529, 7.42], [3.24, 3.846, 7.439], [-0.045, 3.674, 7.476], [-1.609, 6.581, 7.485], [-3.274, 3.77, 7.557], [-6.523, 3.702, 7.542], [-1.59, 0.912, 7.658], [1.641, 2.817, 8.011], [0.029, 5.573, 8.023], [-1.612, 8.386, 8.097], [-3.272, 5.668, 8.093], [-4.869, 2.759, 8.145], [-1.662, 2.825, 8.222], [3.21, 5.66, 8.268], [2.015, 3.04, 9.89], [0.148, 5.68, 9.923], [-3.362, 6.151, 9.992], [-4.992, 2.322, 10.023], [-1.669, 3.096, 10.149], [2.866, 5.382, 10.307], [-1.651, 5.121, 10.476], [0.205, 3.196, 10.738], [-5.921, 4.072, 10.747], [-3.49, 3.211, 10.955], [-2.157, 7.474, 11.261], [-2.2, 1.081, 11.266], [-6.934, 2.679, 11.719], [1.089, 6.234, 11.982], [-3.625, 5.599, 12.007], [-1.493, 5.755, 12.362], [-5.192, 4.597, 12.535], [0.76, 3.777, 12.452], [-3.416, 2.189, 12.565], [5.069, 5.672, 12.728], [2.682, 5.438, 13.7], [-1.525, 3.659, 13.69], [0.38, 1.524, 13.709], [-5.725, 2.273, 13.706], [-3.578, 6.239, 13.831], [0.243, 5.479, 14.414], [-1.574, 7.593, 14.618], [-3.861, 3.745, 14.609], [2.228, 3.149, 14.642], [-1.978, 1.492, 14.692], [2.148, 7.017, 15.616], [-2.032, 5.339, 15.615], [-0.081, 3.134, 15.65], [-6.246, 3.682, 15.672], [4.122, 4.803, 15.752], [-2.455, 3.012, 16.635], [-0.181, 6.895, 16.617], [-4.412, 5.246, 16.655], [-0.497, 0.771, 16.63], [1.702, 4.74, 16.6], [-0.631, 4.604, 17.681], [-4.816, 2.899, 17.627], [-2.546, 6.829, 17.688], [1.314, 2.395, 17.699], [3.54, 6.34, 17.683], [1.204, 6.199, 18.7], [-3.003, 4.509, 18.637], [-7.188, 2.807, 18.653], [3.125, 3.968, 18.672], [-1.058, 2.263, 18.671], [-3.451, 2.184, 19.694], [-1.138, 6.084, 19.705], [-5.324, 4.353, 19.648], [4.967, 5.541, 19.643], [0.718, 3.909, 19.712], [-1.649, 3.799, 20.613], [-5.779, 2.064, 20.771], [-3.511, 5.992, 20.634], [0.401, 1.47, 20.645], [2.579, 5.494, 20.819]]}}, {"contact_face": "(101)", "contact_strains_percent": [-3.9, -5.0], "area_angstrom2": 72.7, "formula": "Ni51O73Ta30Zn64", "electron_barrier_eV": -0.21, "hole_barrier_eV": 2.71, "interface_energy_J_per_m2": -0.8, "rough_electron_barrier_at_the_opposite_face_eV": -0.28, "k_mesh": [4, 4, 1], "largest_force_eV_per_angstrom": 0.024, "relaxation_settled": true, "thickest_mixed_layer_angstrom": 0.6, "contact_atoms": 81, "contact_atoms_over_3.6_angstrom_from_the_semiconductors": 50, "structure_from_the_learned_potential": {"lattice_angstrom": [[6.478, 5.61, 0.0], [-6.478, 5.61, 0.0], [0.138, -2.678, 36.536]], "species": ["Ta", "Ta", "Ta", "Ta", "Ta", "Ta", "Ni", "Ni", "Ni", "Ni", "Ni", "Ni", "Ni", "Ni", "Ni", "Ni", "Ni", "Ni", "Ta", "Ta", "Ta", "Ta", "Ta", "O", "O", "O", "O", "Ta", "O", "O", "O", "O", "O", "O", "Zn", "Zn", "Zn", "Zn", "O", "O", "O", "O", "O", "O", "Zn", "Zn", "Zn", "Zn", "O", "Zn", "Zn", "Zn", "Zn", "Zn", "Zn", "Zn", "Zn", "O", "O", "O", "O", "O", "O", "O", "O", "Zn", "Zn", "Zn", "Zn", "Zn", "Zn", "Zn", "Zn", "O", "O", "O", "O", "O", "O", "O", "O", "Zn", "Zn", "Zn", "Zn", "Zn", "Zn", "Zn", "Zn", "O", "O", "O", "O", "O", "O", "O", "O", "Zn", "Zn", "Zn", "Zn", "Zn", "Zn", "Zn", "Zn", "O", "O", "O", "O", "O", "O", "O", "O", "Zn", "Zn", "Zn", "Zn", "Zn", "Zn", "Zn", "Zn", "O", "O", "O", "O", "O", "O", "O", "O", "Zn", "Zn", "Zn", "Zn", "Zn", "Zn", "Zn", "Zn", "O", "O", "O", "O", "O", "O", "O", "O", "Zn", "Zn", "Zn", "Zn", "Zn", "Zn", "Zn", "O", "Zn", "O", "O", "O", "O", "O", "O", "Ni", "Ni", "Ni", "O", "Ta", "Ta", "Ta", "Ta", "Ta", "Ta", "Ni", "Ni", "Ni", "Ni", "Ni", "Ni", "Ni", "Ni", "Ni", "Ni", "Ni", "Ni", "Ta", "Ta", "Ta", "Ta", "Ta", "Ta", "Ni", "Ni", "Ni", "Ni", "Ni", "Ni", "Ni", "Ni", "Ni", "Ni", "Ni", "Ni", "Ta", "Ta", "Ta", "Ta", "Ta", "Ta", "Ni", "Ni", "Ni", "Ni", "Ni", "Ni", "Ni", "Ni", "Ni", "Ni", "Ni", "Ni"], "cartesian_positions_angstrom": [[0.665, 5.241, -14.201], [-0.326, 8.273, -14.544], [-3.631, 5.378, -14.515], [-2.581, 2.471, -14.26], [1.787, 2.506, -14.456], [4.97, 5.368, -14.288], [-1.503, 6.321, -13.682], [-0.329, 3.155, -13.374], [1.79, 9.122, -13.34], [2.853, 5.969, -13.092], [0.6, 0.499, -13.288], [3.985, 3.255, -13.425], [-3.655, 6.81, -12.491], [-0.334, 9.458, -12.323], [0.682, 7.121, -12.571], [-2.435, 4.33, -12.554], [1.979, 3.794, -12.296], [-1.524, 1.431, -12.166], [-1.609, 7.403, -11.418], [0.558, 2.285, -11.224], [2.752, 7.752, -11.261], [-4.924, 4.994, -11.153], [4.2, 4.783, -11.016], [6.231, 4.571, -10.397], [4.291, 6.657, -10.279], [2.372, 4.489, -10.327], [-3.789, 3.812, -10.098], [0.671, 5.434, -10.761], [1.41, 1.009, -9.994], [4.251, 3.002, -10.055], [-0.104, 3.657, -10.035], [-1.065, 6.104, -10.051], [1.602, 6.882, -9.85], [0.048, 5.582, -7.45], [3.257, 3.663, -8.202], [-0.02, 3.719, -8.014], [-1.546, 6.528, -8.088], [1.666, 6.592, -7.882], [3.274, 5.544, -7.545], [1.64, 2.821, -7.519], [-0.058, 0.031, -7.56], [-1.575, 8.391, -7.505], [-3.207, 5.648, -7.549], [-1.685, 2.808, -7.555], [-4.867, 6.554, -8.001], [4.813, 6.571, -8.184], [-0.049, 9.392, -8.194], [-3.281, 3.782, -8.104], [1.563, 8.506, -7.49], [-3.228, 5.622, -5.516], [-1.609, 8.417, -5.518], [-1.64, 2.799, -5.522], [0.009, 5.603, -5.453], [1.603, 8.451, -5.486], [-0.02, 0.007, -5.536], [1.633, 2.811, -5.503], [3.26, 5.585, -5.524], [-4.864, 6.541, -4.948], [3.248, 3.733, -4.919], [-3.237, 3.756, -4.93], [-1.614, 6.55, -4.92], [-0.014, 9.373, -4.915], [4.851, 6.551, -4.93], [-0.008, 3.718, -4.931], [1.646, 6.559, -4.942], [-4.858, 6.545, -2.929], [3.239, 3.74, -2.929], [-3.239, 3.74, -2.929], [-1.619, 6.545, -2.929], [0.0, 9.35, -2.929], [4.858, 6.545, -2.929], [0.0, 3.74, -2.929], [1.619, 6.545, -2.929], [-3.239, 5.61, -2.296], [-1.619, 8.415, -2.296], [-1.619, 2.805, -2.296], [0.0, 5.61, -2.296], [1.619, 8.415, -2.296], [0.0, 0.0, -2.296], [1.619, 2.805, -2.296], [3.239, 5.61, -2.296], [-3.239, 5.61, -0.316], [-1.619, 8.415, -0.316], [-1.619, 2.805, -0.316], [0.0, 5.61, -0.316], [1.619, 8.415, -0.316], [0.0, 0.0, -0.316], [1.619, 2.805, -0.316], [3.239, 5.61, -0.316], [-4.858, 6.545, 0.316], [3.239, 3.74, 0.316], [-3.239, 3.74, 0.316], [-1.619, 6.545, 0.316], [0.0, 9.35, 0.316], [4.858, 6.545, 0.316], [0.0, 3.74, 0.316], [1.619, 6.545, 0.316], [-4.858, 6.545, 2.296], [3.239, 3.74, 2.296], [-3.239, 3.74, 2.296], [-1.619, 6.545, 2.296], [0.0, 9.35, 2.296], [4.858, 6.545, 2.296], [0.0, 3.74, 2.296], [1.619, 6.545, 2.296], [-3.239, 5.61, 2.929], [-1.619, 8.415, 2.929], [-1.619, 2.805, 2.929], [0.0, 5.61, 2.929], [1.619, 8.415, 2.929], [0.0, 0.0, 2.929], [1.619, 2.805, 2.929], [3.239, 5.61, 2.929], [-3.246, 5.602, 4.895], [-1.617, 8.391, 4.888], [-1.635, 2.8, 4.903], [-0.003, 5.612, 4.889], [1.631, 8.419, 4.886], [-0.008, 0.004, 4.901], [1.61, 2.794, 4.886], [3.258, 5.613, 4.899], [-4.857, 6.542, 5.56], [3.239, 3.727, 5.508], [-3.246, 3.744, 5.588], [-1.626, 6.528, 5.567], [0.0, 9.338, 5.528], [4.864, 6.552, 5.584], [-0.004, 3.741, 5.533], [1.621, 6.548, 5.524], [3.234, 3.701, 7.449], [1.632, 6.56, 7.468], [0.012, 9.311, 7.469], [-0.007, 3.753, 7.475], [-1.647, 6.505, 7.524], [-4.868, 6.538, 7.518], [-3.271, 3.758, 7.552], [4.895, 6.549, 7.567], [3.225, 5.571, 8.07], [0.035, 11.159, 8.143], [-1.633, 8.389, 8.139], [1.604, 2.818, 8.16], [-1.623, 2.859, 8.177], [0.021, 5.62, 8.157], [1.617, 8.387, 8.226], [-3.265, 5.623, 8.257], [3.284, 5.505, 9.992], [-1.411, 8.478, 10.049], [1.598, 2.859, 10.09], [0.008, 10.886, 10.113], [0.109, 5.68, 10.075], [-1.6, 2.819, 10.106], [1.364, 8.505, 10.172], [4.915, 6.492, 10.308], [-3.33, 5.716, 10.219], [-5.079, 6.664, 10.773], [-1.552, 6.497, 10.72], [3.242, 3.665, 10.799], [0.023, 3.853, 10.85], [1.768, 6.485, 10.83], [-3.404, 3.818, 10.917], [-0.18, 9.22, 11.9], [4.933, 6.099, 12.17], [-2.484, 2.84, 12.386], [-3.389, 6.075, 12.58], [3.92, 3.909, 12.693], [-1.403, 6.848, 12.699], [0.949, 1.106, 12.772], [2.378, 6.622, 12.73], [-4.455, 4.168, 12.81], [-0.176, 3.855, 12.857], [0.686, 7.895, 13.777], [1.878, 4.581, 13.876], [-0.286, 10.37, 13.99], [-3.514, 7.569, 13.994], [-1.226, 1.891, 14.037], [-2.307, 4.778, 13.982], [-0.208, 5.747, 14.713], [3.988, 5.593, 14.696], [2.97, 8.399, 14.773], [-1.35, 8.29, 14.984], [0.856, 2.701, 14.95], [-4.552, 5.486, 15.085], [-0.238, 0.753, 15.972], [3.002, 3.587, 15.936], [-1.304, 3.592, 15.922], [1.91, 6.377, 15.861], [-2.395, 6.319, 16.055], [0.815, 9.103, 16.007], [-4.558, 7.223, 16.981], [-1.352, 10.043, 16.915], [0.813, 4.416, 16.917], [4.056, 7.178, 16.867], [-0.228, 6.991, 17.031], [-3.477, 4.189, 17.058], [-2.399, 8.039, 17.947], [-5.639, 5.211, 17.948], [2.958, 5.206, 18.002], [-0.26, 2.378, 17.995], [1.932, 7.751, 18.081], [-1.326, 4.997, 18.132], [5.14, 5.918, 19.034], [1.913, 3.144, 19.057], [-2.43, 3.011, 19.095], [0.781, 5.848, 19.122], [-3.478, 5.986, 18.99], [-0.231, 8.77, 18.957], [0.825, 1.119, 20.065], [4.072, 3.897, 20.079], [-0.242, 3.7, 20.222], [2.954, 6.515, 20.202], [-1.382, 6.901, 20.029], [-4.567, 4.005, 19.934], [-3.522, 7.547, 21.167], [-0.252, 10.268, 21.086], [1.939, 4.485, 21.286], [-1.323, 1.688, 21.2], [0.79, 7.695, 21.018], [-2.388, 4.817, 20.919]]}, "structure_relaxed_in_r2scan": {"lattice_angstrom": [[6.478, 5.61, 0.0], [-6.478, 5.61, 0.0], [0.2, -2.647, 36.503]], "species": ["Ta", "Ta", "Ta", "Ta", "Ta", "Ta", "Ni", "Ni", "Ni", "Ni", "Ni", "Ni", "Ni", "Ni", "Ni", "Ni", "Ni", "Ni", "Ta", "Ta", "Ta", "Ta", "Ta", "O", "O", "O", "O", "Ta", "O", "O", "O", "O", "O", "O", "Zn", "Zn", "Zn", "Zn", "O", "O", "O", "O", "O", "O", "Zn", "Zn", "Zn", "Zn", "O", "Zn", "Zn", "Zn", "Zn", "Zn", "Zn", "Zn", "Zn", "O", "O", "O", "O", "O", "O", "O", "O", "Zn", "Zn", "Zn", "Zn", "Zn", "Zn", "Zn", "Zn", "O", "O", "O", "O", "O", "O", "O", "O", "Zn", "Zn", "Zn", "Zn", "Zn", "Zn", "Zn", "Zn", "O", "O", "O", "O", "O", "O", "O", "O", "Zn", "Zn", "Zn", "Zn", "Zn", "Zn", "Zn", "Zn", "O", "O", "O", "O", "O", "O", "O", "O", "Zn", "Zn", "Zn", "Zn", "Zn", "Zn", "Zn", "Zn", "O", "O", "O", "O", "O", "O", "O", "O", "Zn", "Zn", "Zn", "Zn", "Zn", "Zn", "Zn", "Zn", "O", "O", "O", "O", "O", "O", "O", "O", "Zn", "Zn", "Zn", "Zn", "Zn", "Zn", "Zn", "O", "Zn", "O", "O", "O", "O", "O", "O", "Ni", "Ni", "Ni", "O", "Ta", "Ta", "Ta", "Ta", "Ta", "Ta", "Ni", "Ni", "Ni", "Ni", "Ni", "Ni", "Ni", "Ni", "Ni", "Ni", "Ni", "Ni", "Ta", "Ta", "Ta", "Ta", "Ta", "Ta", "Ni", "Ni", "Ni", "Ni", "Ni", "Ni", "Ni", "Ni", "Ni", "Ni", "Ni", "Ni", "Ta", "Ta", "Ta", "Ta", "Ta", "Ta", "Ni", "Ni", "Ni", "Ni", "Ni", "Ni", "Ni", "Ni", "Ni", "Ni", "Ni", "Ni"], "cartesian_positions_angstrom": [[0.644, 5.268, -14.244], [-0.368, 8.225, -14.51], [-3.654, 5.346, -14.451], [-2.585, 2.504, -14.302], [1.75, 2.503, -14.431], [4.948, 5.343, -14.288], [-1.504, 6.256, -13.6], [-0.376, 3.237, -13.393], [1.781, 9.037, -13.332], [2.84, 6.008, -13.124], [0.572, 0.478, -13.274], [3.978, 3.262, -13.388], [-3.691, 6.829, -12.476], [-0.33, 9.414, -12.312], [0.677, 7.068, -12.541], [-2.536, 4.314, -12.484], [1.946, 3.834, -12.328], [-1.538, 1.434, -12.27], [-1.661, 7.399, -11.386], [0.528, 2.286, -11.283], [2.777, 7.756, -11.259], [-4.901, 5.013, -11.205], [4.25, 4.793, -11.019], [6.255, 4.487, -10.316], [4.324, 6.647, -10.256], [2.386, 4.546, -10.428], [-3.758, 3.818, -10.102], [0.646, 5.445, -10.753], [1.295, 1.009, -10.002], [4.209, 3.024, -10.024], [-0.052, 3.65, -10.015], [-1.058, 6.144, -10.006], [1.598, 6.888, -9.85], [0.063, 5.567, -7.439], [3.285, 3.645, -8.222], [-0.011, 3.702, -8.036], [-1.535, 6.53, -8.086], [1.675, 6.602, -7.903], [3.278, 5.53, -7.546], [1.662, 2.812, -7.514], [-0.063, 0.027, -7.546], [-1.541, 8.393, -7.496], [-3.211, 5.648, -7.548], [-1.69, 2.801, -7.553], [-4.878, 6.546, -8.052], [4.821, 6.563, -8.23], [-0.047, 9.402, -8.326], [-3.286, 3.78, -8.147], [1.547, 8.519, -7.494], [-3.23, 5.619, -5.538], [-1.594, 8.418, -5.534], [-1.642, 2.793, -5.542], [0.015, 5.597, -5.463], [1.598, 8.457, -5.514], [-0.02, 0.0, -5.561], [1.64, 2.803, -5.518], [3.265, 5.58, -5.547], [-4.863, 6.534, -4.93], [3.253, 3.727, -4.905], [-3.236, 3.754, -4.917], [-1.612, 6.544, -4.908], [-0.009, 9.374, -4.89], [4.853, 6.548, -4.914], [-0.006, 3.709, -4.918], [1.65, 6.56, -4.929], [-4.858, 6.545, -2.929], [3.239, 3.74, -2.929], [-3.239, 3.74, -2.929], [-1.619, 6.545, -2.929], [0.0, 9.35, -2.929], [4.858, 6.545, -2.929], [0.0, 3.74, -2.929], [1.619, 6.545, -2.929], [-3.239, 5.61, -2.296], [-1.619, 8.415, -2.296], [-1.619, 2.805, -2.296], [0.0, 5.61, -2.296], [1.619, 8.415, -2.296], [0.0, 0.0, -2.296], [1.619, 2.805, -2.296], [3.239, 5.61, -2.296], [-3.239, 5.61, -0.316], [-1.619, 8.415, -0.316], [-1.619, 2.805, -0.316], [0.0, 5.61, -0.316], [1.619, 8.415, -0.316], [0.0, 0.0, -0.316], [1.619, 2.805, -0.316], [3.239, 5.61, -0.316], [-4.858, 6.545, 0.316], [3.239, 3.74, 0.316], [-3.239, 3.74, 0.316], [-1.619, 6.545, 0.316], [0.0, 9.35, 0.316], [4.858, 6.545, 0.316], [0.0, 3.74, 0.316], [1.619, 6.545, 0.316], [-4.858, 6.545, 2.296], [3.239, 3.74, 2.296], [-3.239, 3.74, 2.296], [-1.619, 6.545, 2.296], [0.0, 9.35, 2.296], [4.858, 6.545, 2.296], [0.0, 3.74, 2.296], [1.619, 6.545, 2.296], [-3.239, 5.61, 2.929], [-1.619, 8.415, 2.929], [-1.619, 2.805, 2.929], [0.0, 5.61, 2.929], [1.619, 8.415, 2.929], [0.0, 0.0, 2.929], [1.619, 2.805, 2.929], [3.239, 5.61, 2.929], [-3.248, 5.604, 4.903], [-1.618, 8.39, 4.894], [-1.639, 2.801, 4.914], [-0.006, 5.614, 4.894], [1.63, 8.426, 4.892], [-0.01, 0.005, 4.913], [1.609, 2.792, 4.893], [3.261, 5.616, 4.912], [-4.858, 6.542, 5.558], [3.238, 3.725, 5.494], [-3.249, 3.748, 5.586], [-1.629, 6.527, 5.563], [-0.003, 9.337, 5.519], [4.866, 6.556, 5.586], [-0.006, 3.742, 5.519], [1.618, 6.552, 5.504], [3.235, 3.698, 7.447], [1.627, 6.576, 7.458], [0.006, 9.307, 7.475], [-0.011, 3.762, 7.472], [-1.653, 6.507, 7.533], [-4.876, 6.534, 7.533], [-3.282, 3.767, 7.566], [4.902, 6.557, 7.594], [3.215, 5.574, 8.023], [0.034, 11.149, 8.139], [-1.638, 8.388, 8.138], [1.598, 2.821, 8.136], [-1.626, 2.878, 8.166], [0.022, 5.628, 8.14], [1.612, 8.389, 8.227], [-3.266, 5.63, 8.267], [3.271, 5.529, 9.949], [-1.421, 8.472, 10.066], [1.57, 2.873, 10.075], [-0.017, 10.872, 10.14], [0.108, 5.706, 10.065], [-1.625, 2.838, 10.116], [1.331, 8.506, 10.193], [4.901, 6.51, 10.233], [-3.345, 5.722, 10.239], [-5.109, 6.683, 10.74], [-1.551, 6.478, 10.726], [3.222, 3.696, 10.74], [0.016, 3.881, 10.818], [1.772, 6.485, 10.805], [-3.42, 3.815, 10.917], [-0.201, 9.186, 11.911], [4.91, 6.079, 12.106], [-2.484, 2.808, 12.388], [-3.411, 6.071, 12.528], [3.896, 3.959, 12.636], [-1.47, 6.875, 12.713], [0.928, 1.119, 12.745], [2.366, 6.579, 12.714], [-4.441, 4.17, 12.801], [-0.148, 3.777, 12.831], [0.696, 7.894, 13.749], [1.872, 4.531, 13.912], [-0.29, 10.418, 13.963], [-3.537, 7.636, 13.964], [-1.234, 1.828, 14.036], [-2.286, 4.736, 13.975], [-0.193, 5.754, 14.607], [3.973, 5.542, 14.733], [2.967, 8.379, 14.754], [-1.36, 8.349, 14.923], [0.856, 2.65, 14.985], [-4.55, 5.545, 15.055], [-0.248, 0.712, 15.998], [3.007, 3.557, 15.967], [-1.279, 3.575, 15.893], [1.925, 6.377, 15.856], [-2.361, 6.343, 15.998], [0.839, 9.132, 15.951], [-4.535, 7.146, 16.99], [-1.324, 9.951, 16.937], [0.825, 4.426, 16.874], [4.07, 7.182, 16.852], [-0.209, 7.059, 16.948], [-3.45, 4.256, 16.963], [-2.377, 7.962, 18.001], [-5.613, 5.141, 17.983], [2.99, 5.199, 18.004], [-0.227, 2.38, 17.983], [1.944, 7.841, 18.046], [-1.305, 5.075, 18.064], [5.166, 5.923, 19.025], [1.945, 3.144, 19.043], [-2.393, 3.064, 19.04], [0.82, 5.886, 19.058], [-3.464, 5.946, 19.005], [-0.22, 8.742, 18.991], [0.849, 1.135, 20.03], [4.099, 3.905, 20.062], [-0.204, 3.787, 20.13], [2.982, 6.604, 20.13], [-1.347, 6.829, 20.048], [-4.534, 3.941, 19.981], [-3.485, 7.544, 21.159], [-0.212, 10.29, 21.07], [1.972, 4.566, 21.239], [-1.292, 1.791, 21.122], [0.827, 7.646, 21.043], [-2.376, 4.777, 20.99]]}}], "notes_on_the_results": {"notes": ["in cells 1 and 2 the two interfaces together hold much more O than the semiconductor's formula gives, as the search could add and remove atoms; a real contact with less O to draw on could have another barrier", "at electron barriers under 0.37 eV the Fermi level is inside r²SCAN's own conduction band, whose electrons may hold the barrier up", "a negative interface energy may mean that the two crystals gain by reacting, or may come from where a free chemical potential was put in its range. The barrier is that of the arrangements found, and another search could give a different one", "the search could add or remove atoms at the chemical potentials given, as if from a reservoir, and the interface energy includes what that gained; had the two crystals been their only source, with pure elements left over, the same cells would give 1.23 J/m², or less if those elements reacted in turn"]}, "run_times": ["structure search with the learned potential PET-MAD, 3 runs (187 to 218 atoms): 1,273 to 1,365 s each on 16 vCPUs (AMD EPYC).", "r²SCAN relaxation in our DFT code, 2 runs (187 to 218 atoms): 435 to 848 s each on 16 vCPUs (AMD EPYC).", "r²SCAN single point in our DFT code (187 atoms): 2,077 s on 16 vCPUs (AMD EPYC).", "r²SCAN single point in our DFT code (218 atoms): 319 s on 60 vCPUs (AMD EPYC)."]}